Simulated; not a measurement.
{"formula": "ZrTiSbAs", "space_group": "P-6m2", "property": "orbital make-up of the electronic states", "method": {"name": "r²SCAN, with Löwdin's projections of the states", "program": "our DFT code", "known_error": "In our tests on 61 crystals, our DFT code and VASP agreed within 0.05 eV on a centre and 1 point on a share nine times in ten, but another choice of orbitals often changes a share by 10 to 60% of itself, and typically moves a centre by 0.1 eV, or by 0.3 for an early metal's d and 0.7 for a metal's p."}, "notes": ["Our DFT code projects the states on free atoms' orbitals, made orthogonal by Löwdin's method, and our own script averages over energy, so counts and shares are approximate.", "A shell's centre is the mean energy of the middle 80% of its filled states, over all its element's atoms, and its marks are the means around their 10% and 90% points. Its count includes its share of the bonds, so a formally empty shell has one too.", "Energies are from the Fermi level, and states are counted down to −17 eV. A shell may have gaps between its marks, so its centre is a mean and needn't be a level. Weight in a distant band can pull a mark far out, and the centre too.", "Densities of states are of both spins, and are converged to about 5%, except beside narrow peaks and in dips. Those at the Fermi level are averaged over about 0.1 eV, so beside a steep edge they take in its tail.", "The rest of the states lies in shells that aren't named, such as most elements' outer s, or in no orbital, as between the atoms. Most metals' empty p shells aren't projected on, so their neighbours' counts and shares take in part of that weight.", "These states are calculated without spin–orbit coupling, which would split Sb 5p."], "structure": {"cell": {"a": 3.844, "c": 12.968}, "sites": [["Zr", "2g", 0, 0, 0.3507], ["Ti", "2h", "1/3", "2/3", 0.1367], ["Sb", "1a", 0, 0, 0], ["Sb", "1d", "1/3", "2/3", 0.5], ["As", "2i", "2/3", "1/3", 0.2344]], "relaxed_in": "r²SCAN", "starting_structure": "a calculated one from the Open Quantum Materials Database"}, "values": {"filled_shells": {"Zr 4d": {"electrons_per_atom": 3.2, "centre_eV": -2.67, "lower_mark_eV": null, "upper_mark_eV": -0.5}, "Ti 3d": {"electrons_per_atom": 3.0, "centre_eV": -2.17, "lower_mark_eV": -5.6, "upper_mark_eV": -0.3}, "Sb 5s": {"electrons_per_atom": 1.6, "centre_eV": -9.77, "lower_mark_eV": -10.5, "upper_mark_eV": -7.8}, "Sb 5p": {"electrons_per_atom": 3.7, "centre_eV": -3.01, "lower_mark_eV": -5.0, "upper_mark_eV": -1.3}, "As 4s": {"electrons_per_atom": 1.5, "centre_eV": -11.93, "lower_mark_eV": -12.5, "upper_mark_eV": -10.4}, "As 4p": {"electrons_per_atom": 3.8, "centre_eV": -3.97, "lower_mark_eV": -5.4, "upper_mark_eV": -2.6}}, "states_at_the_fermi_level_per_eV_per_atom": 0.36, "mean_states_per_eV_per_atom_in_ranges_from_the_fermi_level": {"−1.5 to 0 eV": 0.46, "−0.3 to 0 eV": 0.38, "0 to 0.3 eV": 0.34, "0 to 1.5 eV": 0.93}, "shares_at_the_fermi_level_percent": {"Ti 3d": 58, "Zr 4d": 33, "Sb 5p": 3, "As 4p": 2, "the rest": 4}, "states_at_the_fermi_level_per_eV_per_atom_of_its_element": {"Zr 4d": 0.47, "Ti 3d": 0.84, "Sb 5s": 0.005, "Sb 5p": 0.042, "As 4s": 0.001, "As 4p": 0.025}}, "ground_state": {"method": "r²SCAN", "program": "our DFT code", "energy_above_hull_meV_per_atom": 7, "magnetic_order": "none"}, "notes_on_the_results": {"notes": ["Part of Zr 4d lies far down, among the s bands, which pull its lower mark down to −7.2 eV, so that isn't given as a value.", "Within 1.5 eV of the Fermi level the density of states, per eV and atom and averaged over about 0.1 eV, is highest (1.68) at +1.20 eV. Within 1.5 eV of the Fermi level it is lowest (0.32) at −1.30 eV."]}, "run_times": {"this_property": ["Our DFT code, r²SCAN single point with density of states (8 atoms, 363 k-points, 2,000-point k-mesh for the density of states): 59 s on 4 vCPUs (AMD EPYC)."]}}